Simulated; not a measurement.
{"formula": "Li3Hg2Tl", "space_group": "P4/mmm", "property": "Bader charges", "method": {"name": "r²SCAN, with Bader's analysis of the density", "program": "our DFT code", "known_error": "In our tests on over 100 crystals, our DFT code's and VASP's mean charges of an element differed by 0.01 e in the median, and by about 0.3 e at most, in perchlorates, where our DFT code's match a calculation with all the electrons."}, "notes": ["A Bader charge is not an oxidation state: in a salt it's usually smaller, and in an alloy it also counts how the atoms share the space.", "Our own script averages the atoms' charges, and gives any maximum of the density on a bond between two like atoms of a non-metal or metalloid to those atoms.", "Electrons between the atoms, as in an electride, count as an atom's unless the density has a maximum there.", "The values leave out spin–orbit coupling."], "structure": {"cell": {"a": 3.338, "c": 10.099}, "sites": [["Li", "1a", 0, 0, 0], ["Li", "2g", 0, 0, 0.3186], ["Hg", "2h", 0.5, 0.5, 0.161], ["Tl", "1d", 0.5, 0.5, 0.5]], "relaxed_in": "r²SCAN", "starting_structure": "a calculated one from the Open Quantum Materials Database"}, "values": {"mean_charges_e": {"Li": 0.87, "Hg": -0.92, "Tl": -0.76}, "mean_basin_volumes_Å3": {"Li": 3.7, "Hg": 33.1, "Tl": 35.1}}, "ground_state": {"method": "r²SCAN", "program": "our DFT code", "energy_above_hull_meV_per_atom": 0, "magnetic_order": "none"}, "run_times": {"this_property": ["Our DFT code, r²SCAN single point with Bader charges (6 atoms, 768 k-points): 6 s on 4 vCPUs (AMD EPYC)."]}}